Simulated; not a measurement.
{"formula": "YUPo4", "space_group": "Imm2", "property": "magnetic ground state among collinear orders", "method": {"name": "r²SCAN+rVV10", "program": "dft", "known_error": "On compounds of Ce, Yb and the actinides in our tests, it told rightly whether a magnet has a net moment or is an antiferromagnet in 29 of 41, and gave moments to 30 of 43 that have no magnetic order."}, "notes": ["The moments are spins alone, and a site's is that within a sphere whose radius is about 0.4 of its atom's shortest bond.", "A label such as Po1 counts that element's sites, in the structure's order.", "The values with spin–orbit coupling rest on a further run, with no atom moved and the spins started along c. All the others leave it out. A small change in an actinide's spin doesn't show that the coupling matters little.", "Nearly all the compounds of Po from which the hull is built are copies of like elements' compounds, so a missing competing phase is likelier than usual.", "A partly filled 5f shell has several states in r²SCAN, and a calculation can end in one that is up to 0.1 eV per atom above the lowest, with another gap and another ranking of the magnetic orders. In our tests, r²SCAN's volumes for metals with moments on uranium ran from 4% too small to 7% too large.", "The moments on uranium are the spins alone, without the orbital moment, which opposes the spin and is usually as large or larger. The real moments on uranium, and their order, may be quite different, and in many such metals they vanish.", "DFT can miss strong correlation in the 5f bands of uranium, so the real states at the Fermi level may be quite different.", "r²SCAN+rVV10 can give a metal moments that are too large, or that the real one lacks, and can choose the wrong order."], "caution": "Some of these results are doubtful; see the notes after them.", "structure": {"cell": {"a": 4.318, "b": 6.361, "c": 14.596}, "sites": [["Y", "2a", 0, 0, 0], ["U", "2a", 0, 0, 0.2778], ["Po", "2b", 0, 0.5, 0.3456], ["Po", "2b", 0, 0.5, 0.937], ["Po", "4d", 0, 0.2515, 0.6417]], "relaxed_in": "r²SCAN+rVV10", "starting_structure": "a guess, made by putting other elements into another crystal's structure, with its cell estimated from like compounds, by learned potentials and a fit to DFT's volumes"}, "values": {"magnetic_order": "antiferromagnetic", "kind_of_order_is_decided_in_this_method": true, "net_moment_μB_per_formula_unit": 0.0, "site_moments_μB": {"U": [2.48, -2.48], "Po1": [0.04, -0.04], "Po2": [0.08, -0.08], "Po3": [0.03, -0.03]}, "with_spin_orbit": {"sizes_of_spin_moments_μB": {"U": 2.37}}, "without_it_on_the_same_k_points": {"sizes_of_spin_moments_μB": {"U": 2.45}}, "list_of_orders": [{"order": "the ground state's order (spins opposed in none of the U–U pairs at 4.32 Å, none at 6.36 Å and all at 8.25 Å)", "energy_meV_per_magnetic_atom": -5.9}, {"order": "parallel spins", "energy_meV_per_magnetic_atom": 0}, {"order": "spins opposed in none of the U–U pairs at 4.32 Å, all at 6.36 Å and half at 8.25 Å", "energy_meV_per_magnetic_atom": 0.4}, {"order": "spins opposed in half of the U–U pairs at 4.32 Å, none at 6.36 Å and 3/4 at 8.25 Å", "energy_meV_per_magnetic_atom": 16.5}, {"order": "spins opposed in all of the U–U pairs at 4.32 Å, none at 6.36 Å and half at 8.25 Å", "energy_meV_per_magnetic_atom": 34}]}, "ground_state": {"method": "r²SCAN+rVV10", "program": "dft", "energy_above_hull_meV_per_atom": 13}, "notes_on_the_results": {"notes": ["By their coarse meshes of k-points, the list's energies can be several meV off.", "Spins are parallel out to 7.69 Å, and opposed in all of the U–U pairs at 8.25 Å and in none at 8.64 Å. The spins form alternating (001) layers, 7.3 Å apart.", "This is the lowest state found from seven collinear starts. The list's distances and energies, per U, are from rougher runs with fewer k-points, on the structure relaxed from parallel spins. With the full k-points, and relaxed only where that promised a gain, this state lies 6.0 meV per U below parallel spins. Relaxing this order promised next to no gain, so its structure is the one to which the parallel start relaxed. The list leaves out further states, from +36 up."]}}